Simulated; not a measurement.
{"formula": "Bi2O3", "space_group": "P6_3mc", "property": "electric field gradients and quadrupole couplings", "method": {"name": "r²SCAN", "program": "dft", "known_error": "In our tests on 74 crystals, 83 quadrupole couplings of various elements lay typically 10% from the measured ones, and within 25% four times in five, though small ones can be far off."}, "notes": ["The gradients are for atoms at rest. Vzz is the tensor's principal value of largest size. A coupling is the size of eQVzz/h, for the isotope's tabulated quadrupole moment Q (Stone, IAEA, INDC(NDS)-0833, 2021, and for Bi arXiv:2503.19488). A site's number counts its element's sites in the structure's order. The gradients are calculated with harder PAW data than usual, which can change the gradients at elements other than Bi by about a tenth.", "Spin–orbit coupling is left out, which can move the gradients at and beside Bi. In our tests it moved some heavy elements' by next to nothing, and Bi's in Bi₂Se₃ by over half.", "The remaining notes are on the crystal's structure and ground state.", "A real form can lie above another if it is made at high pressure or temperature. DFT can also misrank two forms, as r²SCAN puts rutile above anatase, and hcp Co above bcc.", "The gap in r²SCAN is typically 20 to 30% too narrow, by our tests.", "With spin–orbit coupling a gap in r²SCAN is usually too narrow, so it needn't be nearer the real one than the gap without."], "values": {"sites": {"Bi1": {"Vzz_1e21_V_per_m2": -69.1, "asymmetry": 0.0, "Vzz_axis": "along c", "isotope": "209Bi", "quadrupole_coupling_size_MHz": 705, "highest_NQR_line_MHz": 117}, "Bi2": {"Vzz_1e21_V_per_m2": -35.4, "asymmetry": 0.51, "Vzz_axis": "at 42° to its shortest bond (to O)", "isotope": "209Bi", "quadrupole_coupling_size_MHz": 362, "highest_NQR_line_MHz": 59.0}, "O1": {"Vzz_1e21_V_per_m2": -7.11, "asymmetry": 0.78, "isotope": "17O", "quadrupole_coupling_size_MHz": 4.4, "highest_NQR_line_MHz": 1.21}, "O2": {"Vzz_1e21_V_per_m2": 3.8, "asymmetry": 0.19, "isotope": "17O", "quadrupole_coupling_size_MHz": 2.35, "highest_NQR_line_MHz": 0.7}}}, "structure": {"cell": {"a": 7.692, "c": 5.952}, "sites": [["Bi", "2b", "1/3", "2/3", 0], ["Bi", "6c", 0.1748, 0.8252, 0.504], ["O", "6c", 0.1267, 0.8733, 0.1125], ["O", "6c", 0.4608, 0.5392, 0.7832]], "relaxed_in": "r²SCAN", "starting_structure": "a calculated one from the Materials Project"}, "ground_state": {"method": "r²SCAN", "program": "dft", "energy_above_hull_meV_per_atom": 52, "magnetic_order": "none"}, "notes_on_the_results": {"notes": ["By Löwdin's projections, Bi1's p orbital along the axis of Vzz holds 0.77 electrons, and the two across it 0.54 each on average; Bi2's p orbital along the axis of Vzz holds 0.62 electrons, and the two across it 0.54 each on average. These counts move charge from anions to cations, so they compare only between sites with like neighbours, and to about 0.03 electron. In our tests such counts followed large changes of a gradient, but not always those of about 10%.", "The remaining notes are on the crystal's structure and ground state.", "The crystal lies 52 meV per atom above another structure of this formula, a measured one (COD 1526458) in space group P2_1/c."]}, "run_times": {"this_property": ["r²SCAN single point with electric field gradients (20 atoms, 175 k-points, 800 eV cutoff): 40 s on 4 vCPUs (AMD EPYC).", "r²SCAN single point (20 atoms, 175 k-points): 24 s on 4 vCPUs (AMD EPYC).", "Together these used 4.3 vCPU-minutes."]}}